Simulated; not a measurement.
{"formula": "YCuPO", "space_group": "P4/nmm", "property": "plasma frequency and Fermi velocity", "method": {"name": "r²SCAN", "program": "The DFT code and BoltzTraP2 26.3.1", "known_error": "In our tests on 28 metals, its plasma frequencies missed the measured ones by 13% in the median and were mostly too high, most of all in the magnets Fe and FeSn, at 1.7 and 2.6 times the measured."}, "notes": ["BoltzTraP2 interpolated the bands from 400 irreducible k-points. The sums over the Fermi surface are at 300 K, without spin–orbit coupling. The plasma frequency is Drude's, unscreened. All electrons are taken to have one mean free path λ, which isn't calculated. Correlations that make electrons heavier are left out."], "values": {"plasma_frequency_eV": 3.62, "rms_fermi_velocity_1e5_m_per_s": 4.79, "resistivity_times_mean_free_path_1e-16_ohm_m2": 18.5, "lowest_plasma_frequency_eV": 0.93, "highest_plasma_frequency_eV": 4.38, "resistivity_times_mean_free_path_along_best_axis_1e-16_ohm_m2": 12.7, "resistivity_times_mean_free_path_along_worst_axis_1e-16_ohm_m2": 234}, "structure": {"origin_choice": 2, "cell": {"a": 3.859, "c": 8.208}, "sites": [["Y", "2c", 0.25, 0.25, 0.364], ["Cu", "2a", 0.75, 0.25, 0], ["P", "2c", 0.25, 0.25, 0.842], ["O", "2b", 0.75, 0.25, 0.5]], "relaxed_in": "r²SCAN", "starting_structure": "a calculated one from the Open Quantum Materials Database"}, "ground_state": {"method": "r²SCAN", "program": "dft", "energy_above_hull_meV_per_atom": 49, "magnetic_order": "none"}, "notes_on_the_results": {"notes": ["The plasma frequency is 4.38 eV in the ab plane and 0.93 along c, with a root mean square of 3.62. On their own k-mesh, these sums have 0.33 states per eV and atom at the Fermi level.", "The resistivity times λ is 12.7 × 10⁻¹⁶ Ω m² in the ab plane and 234 along c, with a harmonic mean of 18.5."]}, "run_times": {"this_property": ["r²SCAN single point with band energies, 2 runs (8 atoms, 384 k-points): 20 s (bands at 72 k-points) and 34 s (bands at 165 k-points) on 4 vCPUs (Intel Xeon).", "r²SCAN single point with band energies, 3 runs (8 atoms, 384 k-points): from 6 s (bands at 320 k-points) to 11 s (bands at 400 k-points) on 16 vCPUs (AMD EPYC), summing to 24 s.", "BoltzTraP2, band interpolation and Boltzmann transport, 3 runs (8 atoms, 4 bands): from 3 s (72 irreducible k-points) to 3 s (400 irreducible k-points) on 4 vCPUs (Intel Xeon), summing to 9 s.", "Together these used 11 vCPU-minutes."]}}